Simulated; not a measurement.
{"formula": "CsSF5", "space_group": "P2_1/m", "property": "spin–orbit splittings at the band edges", "method": {"name": "r²SCAN with spin–orbit coupling", "program": "dft", "known_error": "In our tests on 11 semiconductors with no atom heavier than tellurium, r²SCAN's split-off energies were typically 5% under the measured ones (in Carrier and Wei, arXiv:cond-mat/0403409), while its gaps are usually too narrow, and its spin splittings have had only one test against measurement (Sakano et al., arXiv:1205.3005)."}, "notes": ["The bands, and so the gap, were made self-consistent with spin–orbit coupling, with no atom moved.", "The crystal has an inversion, which with time reversal keeps every level twofold, so no band's spins are split.", "Coordinates of k are in the reciprocal axes of the conventional cell.", "The remaining notes are on the crystal's structure and ground state.", "The gap of a halide in r²SCAN is typically 25 to 35% too narrow, by our tests."], "values": {"r²SCAN_gap_without_the_coupling_eV": 5.51, "r²SCAN_gap_with_the_coupling_eV": 5.51, "valence_top_at": "Γ", "conduction_bottom_at": "near k = (0.47, 0.01, 0)", "valence_spin_splitting_meV": 0, "valence_spin_splitting_coefficient_α_eV_Å": 0, "conduction_spin_splitting_meV": 0, "conduction_spin_splitting_coefficient_α_eV_Å": 0}, "structure": {"cell": {"a": 5.216, "b": 6.44, "c": 8.11, "beta": 106.37}, "sites": [["Cs", "2e", 0.1769, 0.25, 0.2967], ["S", "2e", 0.3102, 0.25, 0.8122], ["F", "2e", 1.0001, 0.25, 0.7029], ["F", "4f", 0.2212, 0.0643, 0.9362], ["F", "4f", 0.3381, 0.0512, 0.6624]], "relaxed_in": "r²SCAN", "starting_structure": "a calculated one from the Alexandria database"}, "ground_state": {"method": "r²SCAN", "program": "dft", "energy_above_hull_meV_per_atom": 0, "magnetic_order": "none"}, "notes_on_the_results": {"notes": ["Without the coupling, neither edge is a threefold level that lies clear of the other bands, so no split-off energy is given."]}, "run_times": {"this_property": ["r²SCAN+SOC single point with band energies (14 atoms, 36 k-points, with a search for the band edges over many further k-points): 21 s on 16 vCPUs (Intel Xeon)."]}}